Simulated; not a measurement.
{"formula": "HgO", "space_group": "P3_221", "property": "core-level shift in X-ray photoemission", "of": {"line": "O 1s", "reference": "IrO₂, in space group 136"}, "method": {"name": "r²SCAN without spin–orbit coupling, with a core electron taken out of one atom in a supercell of 54 atoms, and the valence electrons relaxed (ΔSCF). Our own script subtracts the reference crystal's result", "program": "VASP 6.6.1, with our DFT code and pydefect 0.10.1 for a charged supercell's images", "known_error": "In our tests on 16 lines of oxides with a gap, 11 shifts were 0.4 to 1.5 eV above the measured ones, by 1.1 on average, and the others, which were Ti's and those of the narrow-gap Bi₂O₂Se, were up to 0.8 below them."}, "notes": ["The hole leaves the supercell charged. The screening part includes a correction of +0.38 eV for its periodic images, with the electrons' permittivity of 5.3 to 6.5 that our DFT code gives in r²SCAN.", "Counted from the valence band's top, as the known error's measurements of such crystals are too, a shift tells as much of that top as of the atom's charge. Counted from the Fermi level, as most spectra are, the line would lie higher by up to that top's real distance from the conduction band. The top is r²SCAN's, whose error differs between kinds of state, so a small shift between two crystals with unlike tops may be the functional's.", "A positive shift is a higher binding energy than the reference's. The initial-state part is from the level's depth in the ground state, and the screening part is positive where the hole is screened less well than in the reference. Satellites, vibrations and surfaces are left out.", "The level's depth is from the crystal's own cell, and the screening part from two runs of the supercell with the same settings, with the hole and without. There the hole's atom is a species of its own, and the others may have softer PAW files.", "The reference was calculated at its measured structure.", "The remaining notes are on the crystal's structure and ground state.", "The gap in r²SCAN+rVV10 is typically 20 to 30% too narrow, by our tests."], "values": {"binding_energy_from_the_valence_band_top_eV": 528.36, "binding_energy_shift_eV": -1.64, "initial_state_part_eV": -2.15, "screening_part_eV": 0.51, "counted_from": "the valence band's top", "reference_counted_from": "the Fermi level"}, "structure": {"cell": {"a": 3.567, "c": 8.733}, "sites": [["Hg", "3a", 0.2426, 0, "2/3"], ["O", "3b", 0.5371, 0, "1/6"]], "relaxed_in": "r²SCAN+rVV10", "starting_structure": "a calculated one from the Materials Project"}, "ground_state": {"method": "r²SCAN+rVV10", "program": "our DFT code", "energy_above_hull_meV_per_atom": 0, "magnetic_order": "none"}, "run_times": {"this_property": ["Our DFT code, r²SCAN DFPT permittivity and Born charges with their ground state (6 atoms, 243 k-points, 243-point k-mesh for the density and further k-points of its own for the field's response): 13 s on 16 vCPUs (AMD EPYC).", "pydefect, image-charge correction: 2 s on 4 vCPUs (AMD EPYC).", "Its runs, timed or not, include those on its reference."]}}